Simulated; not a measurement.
{"conductor": "OsAl (CsCl type)", "fault": "a fault with a vector of about [0.62 -0.62 0.62], which began as the antiphase boundary on (1 2 1), with the vector 1/2[1 -1 1]", "series": ["Planar faults in OsAl (CsCl type)", "The antiphase boundary on (1 2 1), with the vector 1/2[1 -1 1], in CsCl type conductors"], "method_of_the_energies": "Plane-wave PAW DFT in our DFT code, at 0 K, without vibrations or spin–orbit coupling. The periodic cell has 60 atoms, and two faults about 18 Å apart, which an inversion makes alike. r²SCAN relaxed its atoms (to 0.015 eV/Å, on a coarser mesh, and without the program's test for saddles) and its third vector. The energies are single points on a mesh of 536 k-points in the whole zone, in 2 layers along the normal, with a Gaussian smearing of 0.15 eV extrapolated to none, and with the search for lower electronic states on. Those in PBEsol and RPBE are on r²SCAN's structures, scaled evenly to each method's own bulk volume. The plane waves fade out smoothly around 540 eV in r²SCAN, 450 eV in PBEsol and 450 eV in RPBE. The fault's energy is the excess over the perfect crystal, on the same k-points in the plane, so that much of their error cancels.", "method_of_the_resistance": "Landauer transmission at zero bias between two semi-infinite perfect crystals, from plane-wave PAW DFT in our DFT code, in r²SCAN, PBEsol, LAK (the meta-GGA of Lebeda, Aschebrock and Kümmel) and PBEsol+SOC (with spin–orbit coupling), all on one structure. The junction's potential comes from a slab of 80 atoms, with about 15 Å or more of each crystal, k-points that span 38 Å or more, a Gaussian smearing of 0.1 eV and no search for lower electronic states. The program then solved that slab again with Fermi–Dirac occupations at 300 K, on k-points that it chose for an error of 2% in the resistance (448 inequivalent ones in r²SCAN, where the table of runs counts the first run's). Each crystal's potential comes from a bulk run of its own. The plane waves fade out smoothly around 540 eV in r²SCAN, 330 eV in PBEsol, 570 eV in LAK and 330 eV in PBEsol+SOC. The conductance per area, G, is averaged over the electrons' energies at 300 K, with the atoms at rest, and is summed over 427 inequivalent k-points in r²SCAN, which the program refined. With G₁ and G₂ the perfect crystals' ballistic conductances, the specific resistance is 1/G − (1/G₁ + 1/G₂)/2, a formula that takes the arriving electrons' directions to be randomised. 1 fΩ m² is 10⁻¹⁵ Ω m². The junction is one fault of the periodic cell, cut midway to the next on each side, and not relaxed again.", "structure_found_by": "The crystal above a plane was moved by the vector. r²SCAN relaxed that from a shaken start, in its smallest repeat. So it's the sharp fault, with no search for a wider or rebuilt one.", "tests": "For four faults in Cu, Ru and NiAl, a cell about 1.5 times as long, on finer meshes, changed the energy by under 1% and the resistance by under 3%. On 15 ordered grain boundaries in 11 conductors, 25 Å of each crystal in the slab changed the resistance by at most 0.5%. As a second code, SIESTA with TBtrans repeated 21 of our smaller general boundaries and faults in PBEsol, on the same structures and by the same formula. Of those, 9 had guests, and all were drawn at random. Our DFT code's whole resistance differed from SIESTA's by a median 0.9%, and by at most 19%.", "lab_check": "We found no usable measurement of the resistance of a boundary or fault in such a compound. On elemental metals' clean boundaries this method missed its lab check, as in earlier studies, since real polycrystals resisted up to several times as much. These energies haven't been compared with measurements.", "geometry": {"r²SCAN_lattice_constants_A": [2.998, 2.998, 2.998], "further_slide_as_it_relaxed_A": 0.6}, "doubts": ["Some of these results are doubtful; see the notes after them."], "energy_J_m2": {"r²SCAN": 0.568, "PBEsol": 0.553, "RPBE": 0.479}, "resistance": {"r²SCAN": {"specific_resistance_fOhm_m2": 1.33, "conductance_per_fOhm_m2": 0.4847, "perfect_crystal's_ballistic_conductance_per_fOhm_m2": 1.37, "percent_of_channels_reflected": 64.6, "program's_estimate_of_the_k_sum's_error_in_the_conductance_percent": 1.6}, "PBEsol": {"specific_resistance_fOhm_m2": 1.25, "conductance_per_fOhm_m2": 0.5072, "perfect_crystal's_ballistic_conductance_per_fOhm_m2": 1.38, "percent_of_channels_reflected": 63.4, "program's_estimate_of_the_k_sum's_error_in_the_conductance_percent": 1.5}, "LAK": {"specific_resistance_fOhm_m2": 1.4, "conductance_per_fOhm_m2": 0.4672, "perfect_crystal's_ballistic_conductance_per_fOhm_m2": 1.35, "percent_of_channels_reflected": 65.4, "program's_estimate_of_the_k_sum's_error_in_the_conductance_percent": 1.5}, "PBEsol+SOC": {"specific_resistance_fOhm_m2": 1.41, "conductance_per_fOhm_m2": 0.4509, "perfect_crystal's_ballistic_conductance_per_fOhm_m2": 1.24, "percent_of_channels_reflected": 63.6, "program's_estimate_of_the_k_sum's_error_in_the_conductance_percent": 1.7}}, "its_range_across_methods_as_percent_of_their_mean": 11.9, "resistivity_that_one_such_fault_across_a_line_every_10_nm_would_add_uOhm_cm": {"r²SCAN": 13.3, "PBEsol": 12.5, "LAK": 14.0, "PBEsol+SOC": 14.1}, "copper_by_the_same_methods": {"of": "the mean of six asymmetric high-angle grain boundaries", "specific_resistance_fOhm_m2": {"r²SCAN": 0.185, "PBEsol": 0.184, "LAK": 0.19}, "this_one's_over_that": {"r²SCAN": 7.2, "PBEsol": 6.8, "LAK": 7.4}}, "the_fault": {"about": "In r²SCAN, against the perfect crystal with as many atoms. An atom is disturbed if its dozen or so nearest neighbours lie, as a root mean square, over 0.26 Å from their places on either side, where one of the wrong element counts as missing.", "repeat's_area_A2": 22.0, "excess_volume_A3_per_A2": 0.08, "disturbed_atoms_per_nm2": 36.3, "thickness_of_their_layer_A": 3.9, "change_in_pairs_within_2.8_A_per_nm2": {"Al–Al": 9.1, "Al–Os": -27.3, "Os–Os": 18.2}, "shortest_distances_A": {"Al–Al": {"here": 2.59, "in_the_bulk": 3.0}, "Al–Os": {"here": 2.5, "in_the_bulk": 2.6}, "Os–Os": {"here": 2.48, "in_the_bulk": 3.0}}, "roomiest_hole's_distance_to_its_atoms_A": {"here": 1.81, "in_the_bulk": 1.68}}, "structure": {"repeat_in_the_plane_A": [[4.2392, 0.0, 0.0], [0.0, 5.192, 0.0]], "lower_crystal": {"fills_the_heights_below_A": -0.612, "vectors_A": [[-4.2392, 0.0, 0.0], [0.0, -5.192, 0.0], [2.1196, 1.7307, 1.2238]], "atoms_A": [["Al", 0.0, 1.731, -2.448], ["Os", 0.0, 2.596, 0.0]]}, "atoms_between_A": [["Os", 0.0, 2.596, 0.0], ["Al", 0.0, 0.0, 0.0], ["Al", 2.12, 1.73, 1.217], ["Os", 2.12, 4.33, 1.225], ["Al", 0.0, 3.46, 2.445], ["Os", 0.0, 0.868, 2.452], ["Os", 2.119, 2.584, 3.659], ["Al", 2.12, 5.184, 3.678], ["Os", 0.0, 4.329, 4.878], ["Al", 0.0, 1.749, 4.922], ["Al", 2.12, 3.44, 6.079], ["Os", 2.12, 0.849, 6.136], ["Al", 0.0, 0.099, 7.278], ["Os", 0.001, 2.681, 7.499], ["Al", 2.12, 1.697, 8.484], ["Os", 2.12, 4.303, 8.583], ["Os", 0.0, 4.119, 9.856], ["Al", 0.0, 1.532, 9.955], ["Os", 2.12, 0.549, 10.939], ["Al", 2.12, 3.13, 11.161], ["Os", 0.001, 2.381, 12.302], ["Al", 0.0, 4.982, 12.359], ["Al", 2.12, 1.481, 13.516], ["Os", 2.12, 4.092, 13.56], ["Al", 0.0, 3.237, 14.761], ["Os", 0.001, 0.646, 14.779], ["Os", 2.12, 2.362, 15.986], ["Al", 2.12, 4.962, 15.993], ["Os", 0.001, 4.092, 17.214], ["Al", 0.001, 1.5, 17.221], ["Os", 2.12, 0.634, 18.439], ["Al", 2.12, 3.23, 18.439]], "upper_crystal": {"fills_the_heights_above_A": 19.05, "vectors_A": [[-4.2392, 0.0, 0.0], [0.0, -5.192, 0.0], [2.1196, 1.7307, 1.2238]], "atoms_A": [["Al", 2.12, -0.232, 15.991], ["Os", 2.12, 0.634, 18.439]]}}, "notes_on_the_results": {"doubts": ["Its two sides slid by a further 0.6 Å, so its vector is now about [0.62 -0.62 0.62] in the conventional cell's three vectors, and its values aren't those of the ideal antiphase boundary."]}, "run_times": ["r²SCAN relaxation of the bulk, in our DFT code (2 atoms): 8 s on one H100.", "r²SCAN relaxation of the faulted cell, in our DFT code (60 atoms): 290 s on 16 vCPUs (Intel Xeon).", "r²SCAN single points of the grains' perfect crystals, in our DFT code, 2 runs (2 atoms): 12 to 168 s each on 16 vCPUs (AMD EPYC 9R45, Intel Xeon 6975P-C).", "r²SCAN single point of the bicrystal, in our DFT code (60 atoms): 1,124 s on 32 vCPUs (AMD EPYC).", "PBEsol relaxation of the bulk, in our DFT code (2 atoms): 8 s on 16 vCPUs (Intel Xeon).", "PBEsol single point of the bicrystal, in our DFT code (60 atoms): 338 s on 32 vCPUs (Intel Xeon).", "PBEsol single points of the grains' perfect crystals, in our DFT code (2 atoms): 152 s on 16 vCPUs (Intel Xeon).", "RPBE relaxation of the bulk, in our DFT code (2 atoms): 9 s on 16 vCPUs (Intel Xeon).", "RPBE single point of the bicrystal, in our DFT code (60 atoms): 557 s on 32 vCPUs (AMD EPYC 9755).", "RPBE single points of the grains' perfect crystals, in our DFT code (2 atoms): 198 s on 16 vCPUs (Intel Xeon).", "r²SCAN transmission in our DFT code (80 atoms): 1,194 s on 32 vCPUs (AMD EPYC).", "PBEsol transmission in our DFT code (80 atoms): 738 s on 32 vCPUs (AMD EPYC).", "LAK transmission in our DFT code (80 atoms): 1,471 s on 32 vCPUs (AMD EPYC).", "PBEsol+SOC transmission in our DFT code (80 atoms): 6,050 s on 32 vCPUs (Intel Xeon)."]}